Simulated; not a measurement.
{"step": "SiF2I2* → SiF2I* + I*", "face": "Mo₃Si(110)", "about": "Part of a network of reactions for the thermal atomic layer deposition of Mo3Si on itself. The slab was cut from the crystal at rev-vdW-DF2's lattice (a = 4.891 Å), and is 6.7 Å thick, with its lowest 44% of atoms held and Si outermost. In rev-vdW-DF2 it had the lowest surface energy of 15 endings of 5 low-index faces that aren't polar, each in its smallest cell, at chemical potentials midway between those of the film's equilibria with its two neighbouring solids. In rev-vdW-DF2's tests of this slab with Cl, CO and an adatom, a finer k-mesh than the energies' moved an energy of adsorption by up to 0.008 eV (0.5%), a wider cell (where the site was the same) by 0.005 eV (0.3%), and more held layers by 0.05 eV (3.1%), where the percentages are of those energies' mean size.", "method": "Plane-wave PAW DFT in our DFT code. rev-vdW-DF2 made the structures and vibrations, from starts that learned potentials proposed, and r²SCAN+rVV10, optB88-vdW and RPBE are single points on those structures. optB88-vdW is close kin to rev-vdW-DF2, so their agreement shows little, and RPBE has no dispersion, so it binds large fragments too weakly. A star marks what is adsorbed. Each fragment is alone in its cell on a clean face, where a film that grows is crowded and rough. Energies are electronic, with no zero-point energy unless they say so. The slab is Mo48Si24, with its lowest 32 atoms held, in a cell of 1.35 nm² by 25 Å, with a dipole correction. Its k-mesh is 2×2 shifted for structures and 3×3 shifted for energies, which are extrapolated from a Gaussian smearing of 0.2 eV. Each energy had a search for lower electronic states. rev-vdW-DF2's also tested for a magnet, and the other methods have spin only where it found one. Wavenumbers are with the slab held still, so by the reduced mass the stretch of a bond to one of its atoms is too low, by up to about half where that atom is much the lighter. Reactants and products are each at their lowest found, and apart, from runs that aren't among those timed here. For a metal complex that any cycle doses, a whole silane, H2, O2, O3 and N2O, that is only among the forms in which it lands from the gas. Free molecules and solids were relaxed in rev-vdW-DF2 too, in cells and meshes of their own, and each method has one cutoff for them and the slab. Atoms count as bonded within 1.22 times the sum of their covalent radii plus 0.1 Å, and hollows of different stacking aren't told apart.", "search": "The learned potential PET-MAD began 18 scans and 40 guesses with the bonds half made, and refined the lowest, which it also tried at 24 other places. Another learned potential climbed from 32 copies of the lowest tops. DFT tried 3 of the lowest paths, and a lower one may exist. Moves between sites and conformers are taken to be faster than the step. One calculator jumped between all these structures, which is the likely cause of any warning on its trajectory's energy.", "known_errors": ["Against 15 barriers of small molecules on Ru, Rh, Ir and NiAl, derived from measurements (three are those of functionals that match molecular beams, one of them RPBE), the mean absolute error was 0.41 eV (46% of the mean size) in rev-vdW-DF2, 0.50 (55%) in r²SCAN+rVV10, 0.35 (39%) in optB88-vdW and 0.16 (18%) in RPBE. On average rev-vdW-DF2 put the 7 from the gas 0.56 eV (77%) too low, the 5 splittings on the surface 0.29 eV (31%) too low and the 3 recombinations 0.28 eV (22%) too high. In rev-vdW-DF2, 29 differences between them of over 0.2 eV (0.87 on average) were 58% off, and 86% had the right sign. So rev-vdW-DF2 missed our pass mark (0.2 eV and 25%, with differences under 50% off and 85% right in sign). RPBE met it. Trends between faces are barely tested. No measured case had a halogen, a precursor or a large ligand, or was on Mo or a silicide.", "A random 162 steps were searched again on PET-MAD alone, about three times as hard and from another seed. In rev-vdW-DF2 its top was over 0.1 eV lower (about 14% of a typical barrier) in 24, and that much higher in 11. Only 10 of the lower ones were converged saddles that lead to the products, and those were at most 0.5 eV lower.", "As a test of the program alone, VASP made r²SCAN+rVV10 single points on the same structures for 1099 steps of smaller fragments without spin. Its barriers differed from our DFT code's by a mean 0.004 eV (0.6% of their mean size), and by at most 0.03."], "outcome": "The top is a saddle that was converged on DFT's forces, with a negative curvature along its mode. DFT relaxations from its two sides gave the structures before and after it. Those could stop at 0.05 eV/Å, so either may be a shelf and no true minimum.", "top_above_the_reactants_eV": {"rev-vdW-DF2": 0.02, "r²SCAN+rVV10": 0.02, "optB88-vdW": 0.01, "RPBE": 0.02, "range": "0.01 eV, of values near zero (0.01 eV without RPBE)"}, "top_above_the_free_molecule_eV": {"rev-vdW-DF2": -1.68, "r²SCAN+rVV10": -1.63, "optB88-vdW": -1.72, "RPBE": -0.49, "range": "1.23 eV, 89% of their mean size (0.09 eV without RPBE)", "signs": "agree"}, "reaction_energy_eV": {"rev-vdW-DF2": -0.66, "r²SCAN+rVV10": -0.63, "optB88-vdW": -0.65, "RPBE": -0.71, "range": "0.08 eV, 12% of their mean size (0.03 eV without RPBE)", "signs": "agree"}, "rates": {"about": "By transition-state theory, at kT/h over the highest in free energy of the top and the two sides, with no tunnelling, diffusion or count of equivalent paths. Where two fragments meet, a constant is per site, and is to be multiplied by both coverages. The adsorbate's atoms vibrate harmonically on a rigid slab, with imaginary modes and those under 50 cm⁻¹ raised to that, which understates the entropy of what is loosely bound.", "°C": [200, 300, 400], "forward": {"rev-vdW-DF2_zero_point_change_to_the_top_eV": 0.0, "rev-vdW-DF2_prefactor_over_the_top_at_300_°C_per_s": "2.1e+12", "log10_rate_constant_per_s": {"rev-vdW-DF2": [12.2, 12.2, 12.2], "r²SCAN+rVV10": [12.1, 12.2, 12.2], "optB88-vdW": [12.2, 12.2, 12.2], "RPBE": [12.2, 12.2, 12.2], "range": [0.1, 0.0, 0.0], "range_without_RPBE": [0.1, 0.0, 0.0]}}, "backward": {"rev-vdW-DF2_zero_point_change_to_the_top_eV": 0.0, "rev-vdW-DF2_prefactor_over_the_top_at_300_°C_per_s": "1.4e+12", "log10_rate_constant_per_s": {"rev-vdW-DF2": [5.0, 6.2, 7.1], "r²SCAN+rVV10": [5.3, 6.5, 7.3], "optB88-vdW": [5.1, 6.3, 7.2], "RPBE": [4.5, 5.8, 6.8], "range": [0.8, 0.7, 0.5], "range_without_RPBE": [0.3, 0.3, 0.2]}}, "from_the_gas": {"about": "Of an ideal gas that is trapped at every collision, and then either leaves or takes this step, on 15 sites a nm².", "collisions_per_site_and_s_at_10_Pa": [4500.0, 4100.0, 3800.0], "log10_chance_per_collision": {"rev-vdW-DF2": [0.0, 0.0, 0.0], "r²SCAN+rVV10": [0.0, 0.0, 0.0], "optB88-vdW": [0.0, 0.0, 0.0], "RPBE": [-0.3, -0.8, -1.3], "range": [0.3, 0.8, 1.3], "range_without_RPBE": [0.0, 0.0, 0.0]}}}, "in_rev-vdW-DF2": {"apart": {"SiF2I2*": "Si to 1 Si; I to 1 Mo (×2)", "SiF2I*": "Si to 1 Mo; I to 1 Mo", "I*": "I to 1 Mo and 1 Si"}, "along_the_path": {"before": {"eV_against_the_top_on_the_structures_mesh": -0.02, "parting_Si2–I5_Å": 2.77, "bonded": "Si to 1 Si; I to 1 Mo (×2)"}, "top": {"eV_against_the_top_on_the_structures_mesh": 0.0, "parting_Si2–I5_Å": 3.12, "bonded": "Si to 1 Si; I to 1 Mo; I to 1 Mo and 1 Si"}, "after": {"eV_against_the_top_on_the_structures_mesh": -0.04, "parting_Si2–I5_Å": 3.7, "bonded": "Si to 1 Si; I to 1 Mo; I to 1 Mo and 1 Si"}}, "at_the_top": {"bonds_to_the_slab_Å": {"Si2–Si(s)": [2.38], "I4–Mo(s)": [2.93], "I5–Mo(s)": [2.9], "I5–Si(s)": [2.95]}, "own_bonds_Å": {"F1–Si2": 1.61, "Si2–F3": 1.6, "Si2–I4": 2.63, "Si2–I5": 3.12}, "bader_charge_e": -0.65, "bader_charges_e": {"F1": -0.86, "Si2": 1.8, "F3": -0.86, "I4": -0.38, "I5": -0.35}, "work_function_eV": {"clean": 4.7, "with_it": 5.16}, "d_band_centre_of_the_bonded_atoms_when_clean_eV": -0.28, "largest_move_of_a_slab_atom_Å": 0.12, "wavenumbers_cm-1": "42i 22 34 41 58 89 101 138 142 160 187 238 336 802 876", "structure_Å": "F1 0.00 0.00 3.55; Si2 0.90 0.78 2.47; F3 1.61 2.01 3.21; I4 2.82 -1.02 2.35; I5 -1.77 2.37 2.22; Si(s) 0.61 0.65 0.11; Mo(s) 2.28 -1.34 -0.51; Mo(s) -1.75 1.52 -0.56; Si(s) -3.39 3.44 0.00"}}, "run_times": ["a search for a fragment's poses with the learned potential PET-MAD (77 atoms): 764 s on 16 vCPUs (AMD EPYC).", "a search for a step's saddles with the learned potential PET-MAD (77 atoms): 1,212 s on 16 vCPUs (Intel Xeon).", "rev-vdW-DF2 search for a saddle and its ends in our DFT code, with the learned potential PET-MAD choosing the steps, 4 runs (77 atoms): 193 to 941 s each on 16 vCPUs (AMD EPYC).", "rev-vdW-DF2 relaxation of a slab in our DFT code (72 atoms): 31 s on 16 vCPUs (AMD EPYC).", "rev-vdW-DF2 single point on a slab in our DFT code, with a search for lower electronic states, 3 runs (72 to 77 atoms): 15 to 427 s each on 16 vCPUs (AMD EPYC, Intel Xeon).", "r²SCAN+rVV10 single point on a slab in our DFT code, with a search for lower electronic states, 2 runs (72 to 77 atoms): 108 to 154 s each on 16 vCPUs (AMD EPYC).", "optB88-vdW single point on a slab in our DFT code, with a search for lower electronic states, 2 runs (72 to 77 atoms): 43 to 70 s each on 16 vCPUs (AMD EPYC).", "RPBE single point on a slab in our DFT code, with a search for lower electronic states, 2 runs (72 to 77 atoms): 35 to 59 s each on 16 vCPUs (AMD EPYC).", "searches for saddles and their ends with a learned potential, and not DFT (77 atoms): 6 s on one shared H100.", "rev-vdW-DF2 force constants of an adsorbate by finite differences in our DFT code (77 atoms): 367 s on 16 vCPUs (AMD EPYC)."]}